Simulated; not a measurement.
{"title": "Electromigration: the electrons' wind on Lu as it jumps into a vacancy of LuSi", "method": "Plane-wave PAW DFT, at 570 eV with a Fermi–Dirac smearing of 0.1 eV and no spin–orbit coupling, in a cell of 128 sites at the cold lattice. r²SCAN relaxed this named jump's ends, from shaken starts, and its path, by a nudged elastic band of five images that also tried three routes to the side, and searched its start and top for lower electronic states. Other routes through the crystal weren't searched here. On a spline through that band, and with no further relaxation, 13 images (half of them by symmetry) gave self-consistent Hamiltonians on 4×4×4 k-points, which the program projected on s, p and d orbitals on 2×2×2. The highest energy is that of a parabola through the top three. The wind is from our own script, and not from that program. It sets each Hamiltonian into the infinite crystal, solves for the scattered waves at the Fermi level (broadened by 0.06 eV) to all orders, fills them as a current would with one relaxation time for all, and sums their work on the atom and its yielding neighbours. Between images it interpolates the Hamiltonians by a cubic, and takes more points of that wherever the force peaks. PBEsol, RPBE and LAK take the same path, scaled to each one's own volume of the crystal, and start from the same spin state. This is a jump in the bulk, whereas atoms in a thin line mostly move along its boundaries and faces. LAK's energies aren't given.", "our tests": "From cells of 64 sites to ones of 108 or 125, r²SCAN's K changed by 1 to 11% for the own atoms of Al, Cu and Mo, by 9 µΩ·cm (over half of a value near zero) for Rh's, and by 40% for Ni in NiAl. From about 100 sites to twice as many, it changed by 7% for that jump and by 4% for one of Al in CuAl2. Twice as many images changed it by 2% or less for Mn in Cu and Nb in Al3Nb, by 3 and 12 µΩ·cm (17% and nearly all, of values near zero) for Ir in IrAl and Rh in RhSi, and by 6 to 48% for Co in Cu, Rh, Ir, W and Co2Si, whose electronic state seems to switch on the way. A band of 11 images changed it by at most 5% in five crooked jumps, and twice the broadening raised Mo's by 11%. On unrelaxed jumps in PBEsol, a rough second route through the program's own linear response gave the force at the top within about 15% in Cu and Al and 35% in Mo. The single relaxation time is untested, and matters most where electrons and holes nearly cancel.", "lab check": "This method missed its lab check. Against 14 firmly measured effective charges times resistivities, nearly all in noble or simple metals, the main method had the wrong sign in 1 (sodium, whose cold cell distorted), and erred by a factor of 1.7 on average, with a wrong sign counted as tenfold. Against 14 less certain ones it had the wrong sign in 4, and the factor was 3.3. In transition metals its sign was wrong in 3 of 4. Most measurements include the direct force, and laboratories differ severalfold. We found none for Ru, Mo, Rh, Ir, W or a compound.", "host": {"formula": "LuSi", "structure": "CrB type", "space group": "Cmcm (63)", "a, b and c in r²SCAN, Å": [4.134, 10.233, 3.75]}, "jump": {"sites": "from the Lu site to another", "length, Å": 3.58, "in units of a, b and c": [-0.5, 0.22, -0.5], "its path, in r²SCAN": "With its copies this jump leads only within layers. By itself it then carries matter only that way, so K along the jump needn't be that of the drift."}, "result": {"about": "K is the current's work over the whole jump, divided by the jump's length, the charge e and the current density. It's negative where the atom is pushed along the electrons' flow, towards the anode, and K over the metal's resistivity is the wind's part of this jump's effective charge Z*. The field's direct force isn't in it. An element's measured Z* combines all the jumps that carry it through the crystal, and a solute's also has the flow of vacancies around it.", "the wind's coefficient K, in µΩ·cm, for a current along the jump": {"r²SCAN": -172, "PBEsol": -177, "RPBE": -172, "LAK": -177}, "K with the Fermi level 0.05 eV lower and higher, in r²SCAN": [-181, -166], "direction": "As calculated, with the current along the jump, the wind pushes it along the electrons' flow in each method, and their range is 3% of their mean. K's real sign may be the opposite, since this method often had the wrong sign against the few, uncertain measurements in transition metals.", "K for other currents, over the jump's length in their direction, in r²SCAN": {"along a": -307, "along b": -168, "along c": -15}, "the size of its mean force at 10 MA/cm², in r²SCAN, eV/µm": 0.17, "the highest energy over the start, with no current, eV": {"r²SCAN": 2.29, "PBEsol": 2.27, "RPBE": 2.1}, "rates": {"about": "The common logarithm of (kT/h) exp(−E/kT), per second, for this jump once the vacancy is there, with the highest energy as E. The prefactor is assumed, so it may be a power of ten or two off. In our tests, larger cells changed such barriers by up to 7%, or by up to about 2.5 powers of ten at 105 °C.", "105 °C": {"r²SCAN": -17.6, "PBEsol": -17.4, "RPBE": -15.1}, "400 °C": {"r²SCAN": -4.0, "PBEsol": -3.8, "RPBE": -2.6}}}, "along the path, in r²SCAN": {"the atom's progress along the jump at each image, Å": [0.03, 0.27, 0.53, 0.83, 1.15, 1.47, 1.79, 2.11, 2.44, 2.76, 3.05, 3.31, 3.55], "energy at each image, eV": [0.0, 0.16, 0.57, 1.15, 1.72, 2.14, 2.29, 2.14, 1.72, 1.15, 0.57, 0.16, 0.0], "K in each stretch between images, µΩ·cm": [35, -40, -141, -250, -296, -275, -276, -296, -250, -142, -40, 35], "its nearest atoms in r²SCAN, Å": {"at the start": ["1 Si at 2.85", "2 Si at 2.86", "2 Si at 2.88", "1 Si at 3.06", "1 Si at 3.07"], "at the top": ["2 Si at 2.60"]}, "the whole defect's resistivity, µΩ·cm per at.%": {"by our script, with Ziman's formula, along the jump": {"at the start": 47.8, "at the middle image": 75.6}, "at the start, as a mean over directions": {"by that formula": 45.4, "by the program's own solver, in r²SCAN": 43.2}}}, "series": ["The electrons' wind on the host atoms in conductors for wiring"], "structures, in r²SCAN": {"crystal": {"primitive vectors, Å": [[0.0, 0.0, -3.7496], [-4.1341, 0.0, 0.0], [-2.0671, 5.1165, 0.0]], "atoms, Å": ["Lu -4.1341 1.4368 -2.8122", "Lu -2.0671 3.6797 -0.9374", "Si -4.1341 4.3125 -2.8122", "Si -2.0671 0.804 -0.9374"], "supercell, in primitive vectors": [[4, 0, 0], [-2, -1, -2], [-2, 3, -2]]}, "the jump's two sites, Å": [[-4.1341, 1.4368, -2.8122], [-6.2012, 3.6797, -4.687]], "the atom and its nearest at the start, from its first site": ["Lu -0.013 0.023 -0.018", "Si -2.066 -0.616 1.851", "Si -2.067 -0.683 -1.875", "Si 2.064 -0.62 -1.875", "Si 2.058 -0.632 1.868", "Si -0.041 2.904 -0.033", "Si -2.067 -2.248 -0.003", "Si 2.065 -2.231 -0.005", "Lu 0.001 -2.88 -1.876", "Lu -0.002 -2.867 1.867", "Lu 2.06 2.247 1.858", "Lu -2.066 2.249 1.884", "Lu 2.097 2.254 -1.876", "Lu -0.013 0.023 -3.733", "Lu -0.006 0.007 3.745", "Lu -4.121 0.022 -0.018", "Lu 4.139 0.001 0.001", "Si -0.041 2.904 -3.718", "Si 0 2.879 3.744"], "the atom and its nearest at the top, from its first site": ["Lu -1.033 1.121 -0.937", "Si -2.21 -0.937 -2.011", "Si 0.143 3.18 0.136", "Lu -2.045 2.297 1.945", "Lu -0.022 -0.054 -3.82", "Si -2.005 -0.55 1.755", "Si -0.062 2.793 -3.629", "Lu -4.167 -0.025 -0.027", "Lu 2.1 2.268 -1.847", "Si -3.99 2.821 -0.071", "Si 1.923 -0.578 -1.804", "Si 0.029 4.491 -1.863", "Si -2.096 -2.248 -0.011", "Lu -0.021 -2.85 -1.879", "Lu -2.046 5.093 0.004", "Lu -4.145 0.016 -3.755", "Lu 2.078 2.227 1.88", "Si -4.097 2.907 -3.721", "Si 2.03 -0.664 1.846", "Si -4.13 4.467 -1.865", "Si 2.063 -2.224 -0.01"]}, "run_times": ["r²SCAN relaxation of the perfect crystal (4 atoms): 30 s on 8 vCPUs (AMD EPYC).", "r²SCAN relaxations and nudged elastic band in the DFT code, in which at least one calculation stopped for want of memory (127 atoms): 3,755 s on 16 vCPUs (AMD EPYC).", "r²SCAN relaxations and nudged elastic band in the DFT code (127 atoms): 194 s on one H100.", "r²SCAN single points along a jump, with their models in local orbitals, in the DFT code (127 atoms): 9,699 s on 32 vCPUs (AMD EPYC 9755).", "PBEsol stresses of the perfect crystal, for its volume, in the DFT code (4 atoms): 55 s on 8 vCPUs (AMD EPYC).", "PBEsol single points along a jump, with their models in local orbitals, in the DFT code (127 atoms): 7,881 s on 32 vCPUs (AMD EPYC 9755).", "RPBE stresses of the perfect crystal, for its volume, in the DFT code (4 atoms): 52 s on 8 vCPUs (AMD EPYC).", "RPBE single points along a jump, with their models in local orbitals, in the DFT code (127 atoms): 5,390 s on 32 vCPUs (AMD EPYC).", "LAK stresses of the perfect crystal, for its volume, in the DFT code (4 atoms): 60 s on 8 vCPUs (AMD EPYC).", "LAK single points along a jump, with their models in local orbitals, in the DFT code (127 atoms): 10,317 s on 32 vCPUs (AMD EPYC 9755).", "r²SCAN residual resistivity in the DFT code (127 atoms): 411 s on 16 vCPUs (AMD EPYC 9R45)."]}